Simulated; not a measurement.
{"formula": "Co2RhIr3", "space_group": "R-3m", "property": "Mössbauer parameters", "of": {"nucleus": "193Ir"}, "method": {"name": "r²SCAN", "program": "dft", "known_error": "These runs use the DFT code's usual PAW data, as the ground state did."}, "notes": ["The hyperfine field rests on the calculated magnetic order, leaves out its orbital and dipolar parts, which can be as large, and isn't given as a value. It has hardly been tested at this nucleus, and may be several times off.", "Spin–orbit coupling is left out, which can move the gradients at and beside Ir. In our tests it moved some heavy elements' by next to nothing, and Bi's in Bi₂Se₃ by over half.", "The gradients are those of the magnetic state, whose order, uneven filling of the orbitals or slight distortion can give a site a gradient or an asymmetry that the structure's symmetry forbids.", "The remaining notes are on the crystal's structure and ground state.", "r²SCAN puts the magnetic metals Cr, Fe and Co too low in energy beside many of their compounds, so one that has been made can seem unstable, most of all where that element is among its competing phases.", "r²SCAN can give a metal moments that are too large, or that the real one lacks, and can choose the wrong order."], "structure": {"cell": {"a": 5.36, "c": 19.163}, "sites": [["Co", "3a", 0, 0, 0], ["Co", "9e", 0.5, 0, 0], ["Rh", "6c", 0, 0, 0.2253], ["Ir", "18h", 0.1662, 0.8338, 0.1079]], "relaxed_in": "r²SCAN", "starting_structure": "a calculated one from the Alexandria database"}, "values": {"sites": {"Ir": {"isomer_shift_mm_per_s": 0.49, "quadrupole_splitting_mm_per_s": -0.32, "Vzz_1e21_V_per_m2": -1.99, "asymmetry": 0.53, "Vzz_axis": "at right angles to c", "contact_hyperfine_field_T": null}}}, "ground_state": {"method": "r²SCAN", "program": "dft", "energy_above_hull_meV_per_atom": 60, "magnetic_order": "antiferromagnetic"}, "notes_on_the_results": {"notes": ["The parameters are for atoms at rest. Velocities are for the γ ray of 73 keV. The splitting has the sign of eQVzz, for the ground level's tabulated quadrupole moment Q of +751 mb (Stone, IAEA, INDC(NDS)-0833, 2021).", "At Ir, a coarser mesh of k-points changes the quadrupole splitting by 0.05 mm/s.", "At Ir the calculation gives a contact hyperfine field of size 16.3 T.", "By Löwdin's projections in the DFT code, Ir's d orbitals hold 7.93 electrons, and dxy + dx²−y² − (dxz + dyz)/2 − dz² is +0.07, with z along the axis of Vzz. These counts move charge from anions to cations, so they compare only between sites with like neighbours, and to about 0.03 electron. A positive imbalance makes Vzz more positive, but uneven p orbitals, which aren't counted, often outweigh it.", "The isomer shift is against Ir metal, from the density at the nucleus by a straight line that is fitted to the measured shifts of 7 sites. So few sites make the known error itself unsure, and five of them are complex ions, which we calculated in salts of our own choice."]}, "run_times": {"this_property": ["r²SCAN single point with electric field gradients (24 atoms, 722 k-points, spin-polarised): 2.3 min on 16 vCPUs (Intel Xeon).", "r²SCAN single point with electric field gradients on a coarser k-mesh as a check (24 atoms, 392 k-points, spin-polarised): 3.0 min on 16 vCPUs (Intel Xeon).", "r²SCAN single point (24 atoms, 392 k-points, spin-polarised): 84 s on 16 vCPUs (Intel Xeon).", "Together these used 1.8 vCPU-hours."]}}